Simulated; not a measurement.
{"formula": "BaMn2V2O8", "space_group": "I4_1/acd", "property": "magnetic ordering temperature, exchange couplings and magnons", "method": {"name": "r²SCAN linear response, with a classical Monte Carlo", "program": "The DFT code and UppASD 6.0.2"}, "notes": ["The spins are turned slightly, with all the electrons free to relax, and the energy is mapped on E = −Σ J e·e over pairs of unit vectors, so a positive J favours parallel spins.", "The magnons are from linear spin-wave theory without anisotropy.", "The response leaves out the U with which the crystal was relaxed.", "The Curie–Weiss temperature is much rougher than an ordering temperature, and can have the wrong sign where couplings compete.", "A coupling's neighbours are the number of such pairs that an atom of its first site has, on average.", "With the same couplings, quantum spins S would have mean-field and Curie–Weiss temperatures (S + 1)/S times as large as these classical ones.", "The remaining notes are on the crystal's structure and ground state.", "In our tests on oxides of divalent Mn or Ni, the gap in r²SCAN with a U was mostly too narrow, by up to 1.8 eV.", "r²SCAN+U can choose the wrong magnetic order, or give one to a crystal that really has none."], "structure": {"origin_choice": 2, "cell": {"a": 12.613, "c": 8.651}, "sites": [["Ba", "8a", 0, 0.25, 0.375], ["Mn", "16f", 0.1688, 0.4188, 0.125], ["V", "16e", 0.0788, 0, 0.25], ["O", "32g", 0.0015, 0.0879, 0.657], ["O", "32g", 0.1554, 0.0722, 0.3796]], "relaxed_in": "r²SCAN+U (U = 1.7 eV on Mn and 1 eV on V)", "starting_structure": "a measured one from the Crystallography Open Database"}, "values": {"neel_temperature_K": 62, "mean_field_temperature_K": 246, "curie_weiss_temperature_K": -250, "model_keeps_the_order": true, "magnon_bandwidth_meV": 25, "fastest_magnon_speed_km_per_s": 7.8, "slowest_magnon_speed_km_per_s": 3.4, "mean_spins_with_what_they_induce_μB": {"Mn": 4.95}, "chief_couplings": [{"pair": "Mn–Mn", "distance_Å": 2.98, "neighbours": 2, "spins": "opposed", "J_meV": -31.8}, {"pair": "Mn–Mn", "distance_Å": 5.2, "neighbours": 4, "spins": "half opposed", "J_meV": -1.0}, {"pair": "Mn–Mn", "distance_Å": 6.63, "neighbours": 4, "spins": "parallel", "J_meV": 0.24}]}, "measured": ["The measured magnetic order of its Mn atoms is antiferromagnetic, at low temperature (quoted by Niesen et al., arXiv:1103.1830, 2011).", "The measured Néel temperature of its Mn atoms is 37 K (quoted by Niesen et al., arXiv:1103.1830, 2011).", "A real order can be non-collinear, or repeat over a longer distance than any of the few arrangements that are calculated."], "ground_state": {"method": "r²SCAN+U", "program": "dft", "energy_above_hull_meV_per_atom": 0, "magnetic_order": "antiferromagnetic"}, "notes_on_the_results": {"notes": ["In this calculation it is an insulator.", "All of one atom's couplings add up to: Mn +63.5 meV. In such a sum each counts as positive where it favours this order. The model fades them out between 7 and 14 Å, and each sum is of the faded ones, though the chief couplings are given whole. In the model, parallel spins lie 64 meV per spin above this order, with the structure held.", "In the model this order is stable against every small turn, so no spiral, canting or other order lies lower.", "The response is on a k-mesh of 45 points, with a smearing of 0.05 eV.", "For Cr, Mn, Fe and Ni, r²SCAN's couplings are usually too strong (judging by Alaei et al., arXiv:2504.15764). Classical spins order too low, which partly hides that in the temperature."]}, "run_times": {"this_property": ["r²SCAN single point (52 atoms, 32 k-points, spin-polarised, light settings): 26 s on 16 vCPUs (AMD EPYC).", "r²SCAN single point with exchange couplings (52 atoms, 45 k-points, spin-polarised): 9.2 min on 16 vCPUs (Intel Xeon).", "UppASD, classical Heisenberg Monte Carlo temperature scan with the model's ground state and spin waves (8 spins and 528 couplings per cell, supercells of some thousands of spins): 97 s on 2 vCPUs (AMD EPYC).", "Together these used 2.6 vCPU-hours."]}}